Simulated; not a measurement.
{"step": "CH3CH2CH2CH2* → CH3CH2CH2CH* + H*", "face": "CsCl-type RuSi(110)", "about": "Part of a network of reactions for the thermal atomic layer deposition of RuSi on itself. The slab was cut from the crystal at rev-vdW-DF2's lattice (a = 2.931 Å), and is 6.3 Å thick, with its lowest 50% of atoms held and Ru and Si outermost. In rev-vdW-DF2 it had the lowest surface energy of 8 endings of 5 low-index faces that aren't polar, each in its smallest cell, at chemical potentials midway between those of the film's equilibria with its two neighbouring solids. In rev-vdW-DF2's tests of this slab with Cl, CO and an adatom, a finer k-mesh than the energies' moved an energy of adsorption by up to 0.03 eV (1.5%), a wider cell (where the site was the same) by 0.02 eV (1.1%), and more held layers by 0.04 eV (2.2%), where the percentages are of those energies' mean size. The film is taken to be this form of the crystal, though it may grow in another, or be amorphous.", "method": "Plane-wave PAW DFT in our DFT code. rev-vdW-DF2 made the structures and vibrations, from starts that learned potentials proposed, and r²SCAN+rVV10, optB88-vdW and RPBE are single points on those structures. optB88-vdW is close kin to rev-vdW-DF2, so their agreement shows little, and RPBE has no dispersion, so it binds large fragments too weakly. A star marks what is adsorbed. Each fragment is alone in its cell on a clean face, where a film that grows is crowded and rough. Energies are electronic, with no zero-point energy unless they say so. The slab is Ru32Si32, with its lowest 32 atoms held, in a cell of 0.97 nm² by 25 Å, with a dipole correction. Its k-mesh is 2×2 shifted for structures and 3×3 for energies, which are extrapolated from a Gaussian smearing of 0.2 eV. Each energy had a search for lower electronic states. rev-vdW-DF2's also tested for a magnet, and the other methods have spin only where it found one. Wavenumbers are with the slab held still, so by the reduced mass the stretch of a bond to one of its atoms is too low, by up to about half where that atom is much the lighter. Reactants and products are each at their lowest found, and apart, from runs that aren't among those timed here. Atoms count as bonded within 1.22 times the sum of their covalent radii plus 0.1 Å, and hollows of different stacking aren't told apart.", "search": "The learned potential PET-MAD began 18 scans and 40 guesses with the bonds half made, and refined the lowest, which it also tried at 24 other places. Another learned potential climbed from 32 copies of the lowest tops. DFT tried 4 of the lowest paths, and a lower one may exist. Moves between sites and conformers are taken to be faster than the step. One calculator jumped between all these structures, which is the likely cause of any warning on its trajectory's energy.", "known_errors": ["Against 15 barriers of small molecules on Ru, Rh, Ir and NiAl, derived from measurements (three are those of functionals that match molecular beams, one of them RPBE), the mean absolute error was 0.41 eV (46% of the mean size) in rev-vdW-DF2, 0.50 (55%) in r²SCAN+rVV10, 0.35 (39%) in optB88-vdW and 0.16 (18%) in RPBE. On average rev-vdW-DF2 put the 7 from the gas 0.56 eV (77%) too low, the 5 splittings on the surface 0.29 eV (31%) too low and the 3 recombinations 0.28 eV (22%) too high. In rev-vdW-DF2, 29 differences between them of over 0.2 eV (0.87 on average) were 58% off, and 86% had the right sign. So rev-vdW-DF2 missed our pass mark (0.2 eV and 25%, with differences under 50% off and 85% right in sign). RPBE met it. Trends between faces are barely tested. No measured case had a halogen, a precursor or a large ligand, or was on Mo or a silicide.", "A random 162 steps were searched again on PET-MAD alone, about three times as hard and from another seed. In rev-vdW-DF2 its top was over 0.1 eV lower (about 14% of a typical barrier) in 24, and that much higher in 11. Only 10 of the lower ones were converged saddles that lead to the products, and those were at most 0.5 eV lower.", "As a test of the program alone, VASP made r²SCAN+rVV10 single points on the same structures for 1099 steps of smaller fragments without spin. Its barriers differed from our DFT code's by a mean 0.004 eV (0.6% of their mean size), and by at most 0.03."], "outcome": "The top is a saddle that was converged on DFT's forces, with a negative curvature along its mode. DFT relaxations from its two sides gave the structures before and after it. Those could stop at 0.05 eV/Å, so either may be a shelf and no true minimum.", "top_above_the_reactants_eV": {"rev-vdW-DF2": 0.77, "r²SCAN+rVV10": 0.74, "optB88-vdW": 0.87, "RPBE": 0.92, "range": "0.18 eV, 22% of their mean size (0.13 eV without RPBE)"}, "reaction_energy_eV": {"rev-vdW-DF2": 0.47, "r²SCAN+rVV10": 0.43, "optB88-vdW": 0.54, "RPBE": 0.63, "range": "0.20 eV, 39% of their mean size (0.11 eV without RPBE)", "signs": "agree"}, "rates": {"about": "By transition-state theory, at kT/h over the highest in free energy of the top and the two sides, with no tunnelling, diffusion or count of equivalent paths. Where two fragments meet, a constant is per site, and is to be multiplied by both coverages. The adsorbate's atoms vibrate harmonically on a rigid slab, with imaginary modes and those under 50 cm⁻¹ raised to that, which understates the entropy of what is loosely bound.", "°C": [200, 300, 400], "forward": {"rev-vdW-DF2_zero_point_change_to_the_top_eV": -0.12, "rev-vdW-DF2_prefactor_over_the_top_at_300_°C_per_s": "4.6e+12", "log10_rate_constant_per_s": {"rev-vdW-DF2": [5.7, 7.0, 7.9], "r²SCAN+rVV10": [6.1, 7.3, 8.1], "optB88-vdW": [4.6, 6.1, 7.1], "RPBE": [4.1, 5.6, 6.7], "range": [2.0, 1.7, 1.4], "range_without_RPBE": [1.5, 1.2, 1.0]}}, "backward": {"rev-vdW-DF2_zero_point_change_to_the_top_eV": 0.02, "rev-vdW-DF2_prefactor_over_the_top_at_300_°C_per_s": "4.4e+12", "log10_rate_constant_per_s": {"rev-vdW-DF2": [9.2, 9.8, 10.2], "r²SCAN+rVV10": [9.1, 9.8, 10.2], "optB88-vdW": [8.9, 9.6, 10.0], "RPBE": [9.3, 9.9, 10.3], "range": [0.4, 0.3, 0.3], "range_without_RPBE": [0.3, 0.2, 0.2]}}}, "in_rev-vdW-DF2": {"apart": {"CH3CH2CH2CH2*": "C to 1 Ru", "CH3CH2CH2CH*": "C to 2 Ru and 1 Si; H to 1 Ru", "H*": "H to 1 Ru"}, "along_the_path": {"before": {"eV_against_the_top_on_the_structures_mesh": -0.43, "parting_C1–H3_Å": 1.14, "bonded": "C to 1 Si"}, "top": {"eV_against_the_top_on_the_structures_mesh": 0.0, "parting_C1–H3_Å": 1.62, "bonded": "C to 2 Ru and 1 Si; H to 1 Ru (×2)"}, "after": {"eV_against_the_top_on_the_structures_mesh": -0.27, "parting_C1–H3_Å": 2.4, "bonded": "C to 2 Ru and 1 Si; H to 1 Ru (×2)"}}, "at_the_top": {"bonds_to_the_slab_Å": {"C1–Si(s)": [1.9], "C1–Ru(s)": [2.24, 2.49], "H2–Ru(s)": [1.99], "H3–Ru(s)": [1.64]}, "own_bonds_Å": {"C1–H2": 1.15, "C1–C4": 1.54, "C4–C7": 1.53, "C7–C10": 1.53}, "bader_charge_e": -0.81, "bader_charges_e": {"C1": -0.84, "C4": 0.06, "C7": 0.05, "C10": 0.02}, "work_function_eV": {"clean": 5.14, "with_it": 4.55}, "d_band_centre_of_the_bonded_atoms_when_clean_eV": -1.33, "largest_move_of_a_slab_atom_Å": 0.19, "wavenumbers_cm-1": "766i 38 60 115 134 194 241 326 373 452 498 556 747 834 858 882 938 1043 1051 1077 1199 1241 1298 1323 1359 1367 1412 1422 1444 1451 1938 2420 2881 2893 2931 2935 2949 2991 3007", "structure_Å": "C1 0.00 0.00 1.42; H2 -0.05 1.12 1.67; H3 -1.58 -0.30 1.59; C4 0.31 -0.67 2.77; H5 0.28 -1.76 2.62; H6 -0.48 -0.42 3.50; C7 1.67 -0.27 3.37; H8 1.85 -0.91 4.25; H9 2.47 -0.53 2.64; C10 1.79 1.20 3.76; H11 1.71 1.87 2.89; H12 1.00 1.48 4.47; H13 2.76 1.40 4.23; Si(s) 1.12 -0.60 0.00; Ru(s) -1.65 -0.41 -0.05; Ru(s) 0.01 1.95 -0.13"}}, "run_times": ["a search for a fragment's poses with the learned potential PET-MAD (77 atoms): 354 s on 16 vCPUs (AMD EPYC).", "a search for a step's saddles with the learned potential PET-MAD (77 atoms): 727 s on 16 vCPUs (AMD EPYC).", "rev-vdW-DF2 search for a saddle and its ends in our DFT code, with the learned potential PET-MAD choosing the steps, 2 runs (77 atoms): 356 to 564 s each on 16 vCPUs (AMD EPYC).", "rev-vdW-DF2 relaxation of a slab in our DFT code (64 atoms): 22 s on 16 vCPUs (AMD EPYC).", "rev-vdW-DF2 single point on a slab in our DFT code, with a search for lower electronic states, 3 runs (64 to 77 atoms): 13 to 179 s each on 16 vCPUs (AMD EPYC).", "r²SCAN+rVV10 single point on a slab in our DFT code, with a search for lower electronic states, 2 runs (64 to 77 atoms): 79 to 106 s each on 16 vCPUs (AMD EPYC).", "optB88-vdW single point on a slab in our DFT code, with a search for lower electronic states, 2 runs (64 to 77 atoms): 22 to 37 s each on 16 vCPUs (AMD EPYC).", "RPBE single point on a slab in our DFT code, with a search for lower electronic states, 2 runs (64 to 77 atoms): 19 to 29 s each on 16 vCPUs (AMD EPYC).", "searches for saddles and their ends with a learned potential, and not DFT (77 atoms): 21 s on one shared H100.", "rev-vdW-DF2 force constants of an adsorbate by finite differences in our DFT code, 3 runs (77 atoms): 187 to 261 s each on 16 vCPUs (AMD EPYC)."]}